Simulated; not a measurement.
{"formula": "RbSr2PuO5", "space_group": "Immm", "property": "altermagnetism and spin splitting", "method": {"name": "r²SCAN+U (U = 1 eV on Pu)", "program": "dft", "known_error": "Its classing of a given order agreed with a second analysis for all 137 antiferromagnets in our tests, so it is as sure as the calculated order and structure."}, "notes": ["The values leave out spin–orbit coupling.", "The remaining notes are on the crystal's structure and ground state.", "The moments on plutonium are the spins alone, without the orbital moment, which opposes the spin and is usually as large or larger. The real moments on plutonium, and their order, may be quite different, or they may vanish.", "With spin–orbit coupling a gap in r²SCAN+U is usually too narrow, so it needn't be nearer the real one than the gap without.", "r²SCAN+U can choose the wrong magnetic order, or give one to a crystal that really has none."], "caution": "The crystal's structure or ground state is in some doubt; see the notes after the results.", "values": {"is_altermagnet": false, "largest_spin_moment_within_a_sphere_μB": 2.77}, "structure": {"cell": {"a": 4.316, "b": 6.341, "c": 11.726}, "sites": [["Rb", "2a", 0, 0, 0], ["Sr", "4j", 0.5, 0, 0.2771], ["Pu", "2c", 0.5, 0.5, 0], ["O", "2d", 0.5, 0, 0.5], ["O", "8l", 0, 0.2206, 0.3634]], "relaxed_in": "r²SCAN+U (U = 1 eV on Pu)", "starting_structure": "a calculated one from the Alexandria database"}, "ground_state": {"method": "r²SCAN+U", "program": "dft", "energy_above_hull_meV_per_atom": 17, "magnetic_order": "antiferromagnetic"}, "notes_on_the_results": {"notes": ["In the calculated order, spins are opposed in all of the Pu–Pu pairs at 4.32 Å. The real crystal's pattern can be another.", "It isn't an altermagnet, since a translation takes one spin's atoms to the other's, which makes the two spins' bands the same at every k-point. None of the orders that were searched is one.", "The remaining notes are on the crystal's structure and ground state.", "An order of the f orbitals strains the crystal by up to 0.4% and shifts atoms by up to 0.04 Å, which is averaged out in the structure that is given."]}}